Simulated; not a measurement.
{"formula": "LiNiPaSe3", "space_group": "P2_1/m", "property": "Bader charges", "method": {"name": "r²SCAN, with Bader's analysis of the density", "program": "our DFT code", "known_error": "In our tests on over 100 crystals, our DFT code's and VASP's mean charges of an element differed by 0.01 e in the median, and by about 0.3 e at most, in perchlorates, where our DFT code's match a calculation with all the electrons."}, "notes": ["Sites are numbered by element in the order of the structure's list, and are given only where an element's atoms differ by 0.05 e or more.", "A Bader charge is not an oxidation state: in a salt it's usually smaller, and in an alloy it also counts how the atoms share the space.", "Our own script averages the atoms' charges, and gives any maximum of the density on a bond between two like atoms of a non-metal or metalloid to those atoms.", "The values leave out spin–orbit coupling.", "The remaining notes are on the crystal's structure and ground state.", "Few compounds of Pa have been made, so a missing competing phase is likelier than usual.", "With spin–orbit coupling a gap in r²SCAN is usually too narrow, so it needn't be nearer the real one than the gap without."], "caution": "The crystal's structure or ground state is in some doubt; see the notes after the results.", "structure": {"cell": {"a": 7.532, "b": 3.835, "c": 8.784, "beta": 97.88}, "sites": [["Li", "2e", 0.1479, 0.25, 0.1494], ["Ni", "2e", 0.5718, 0.25, 0.5779], ["Pa", "2e", 0.6719, 0.25, 0.2751], ["Se", "2e", 0.1017, 0.25, 0.841], ["Se", "2e", 0.2483, 0.25, 0.4745], ["Se", "2e", 0.5858, 0.25, 0.8495]], "relaxed_in": "r²SCAN", "starting_structure": "a calculated one from the Alexandria database"}, "values": {"mean_charges_e": {"Li": 0.9, "Ni": 0.06, "Pa": 2.02, "Se": -0.99}, "charges_of_unlike_sites_e": {"Se1": -1.17, "Se2": -0.81, "Se3": -1.0}, "mean_basin_volumes_Å3": {"Li": 3.8, "Ni": 11.9, "Pa": 20.2, "Se": 29.9}}, "ground_state": {"method": "r²SCAN", "program": "our DFT code", "energy_above_hull_meV_per_atom": 28, "magnetic_order": "none"}, "notes_on_the_results": {"notes": ["The remaining notes are on the crystal's structure and ground state.", "In r²SCAN, a gap as narrow as this crystal's is often half the real one, or less."]}, "run_times": {"this_property": ["Our DFT code, r²SCAN single point with Bader charges (12 atoms, 150 k-points): 2.3 min on 4 vCPUs (Intel Xeon)."]}}